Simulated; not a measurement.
{"property": "core-level binding energies and their shifts (XPS)", "surface": "TiN(111), with a full layer of O in the places of the next N, and H on one O in three", "species": "MeSO3H (methanesulfonic acid), after a reaction on the surface. It is split into CH3O3S (with no bond to the surface) and H (bonded to the surface's O). Within the adsorbate 1 O–H bond opened.", "structure_from": "r²SCAN+rVV10 in our DFT code relaxed it, after a search with a learned potential. That search was for the whole adsorbate and met this product on the way, so other products may lie lower, and the barrier to it wasn't calculated. In that functional it lies at -1.20 eV from the clean slab and the free adsorbate.", "series": ["Core levels of the products of the adsorption of MeSO3H on the metals, nitrides and oxides that meet in selective deposition, changing the surface", "Core levels of the products of the adsorption of MeSO3H on TiN(111), changing how the surface is ended"], "slab": "The slab was cut from the bulk crystal, with 7 atomic layers, of which 4 are Ti. The lowest 3 are held at the bulk's places. A held layer of O covers its back. Here its cell has 48 Ti, 36 N, 27 O, 8 H, C and S in all, on 0.93 nm², which makes 1.08 of the added species per nm². The full, ordered layer is an idealised ending.", "definition": "A binding energy is the energy that takes one electron out of that atom's core shell, with the other electrons relaxed and the nuclei held, as in the main line of an X-ray photoelectron spectrum (XPS). It counts from the Fermi level. For a shift from a gas, the clean face's work function is added. A shift is this line less the other, so that a positive one is a higher binding energy. Its initial-state part is the change in the depth of the shell's Kohn–Sham level without a hole, and its final-state part is the rest, which is negative where the hole is better screened. Satellites, multiplets and vibrations are left out.", "method": "Plane-wave PAW DFT in VASP 6.6.1, in r²SCAN, RPBE and PBEsol, all on that one structure, with a cutoff of 450 eV, real-space projectors, Gaussian smearing of 0.15 eV, a shifted 3×3 mesh, and the Coulomb kernel cut off across the vacuum. The PAW files are Ti_sv, N_GW, O, H, C and S_GW. Each energy is the difference of two self-consistent total energies, with and without the hole (ΔSCF). The hole is spherical and has no spin, and the rest of the core is frozen. The runs have no spin. The electron goes to the Fermi level. Our own classical correction, for a charge and its mirror image with the calculated dipole, takes out the repulsion of the hole's periodic images. Charges are Bader's, from critic2, and count the hole's own. They're only a rough guide to a shift, since a hole makes its atom's basin swell, and the border between two atoms of one element moves easily. So a species' gain of Bader electrons overstates what the hole draws from the slab, most of all where its atom is bonded to the surface. A bond here is a distance within about 0.4 Å of the sum of two covalent radii.", "scale": "The calculation gives only differences, so each functional is made to match one measured line of each element, which no shift depends on: S 2p3/2 at 170.2 eV in H2S gas (as given by Jolly, 1980); O 1s at 539.9 eV in H2O gas (as given by Ozaki et al., 2016); C 1s at 290.84 eV in CH4 gas (as given by Wang and Chong, 2025); N 1s at 405.52 eV in NH3 gas (as given by Jana and Herbert, 2023); Ti 2p3/2 at 453.8 eV from the Fermi level in titanium (as given by the X-Ray Data Booklet).", "known_errors": "Our lab check was on faces of metals, clean and with atoms or small molecules. r²SCAN missed 19 measured shifts of the substrate's own top atoms by 0.07 eV on average, or 20% of their mean size (RPBE by 0.06 eV and PBEsol by 0.06 eV), and by 0.1 at most, and had the right sign in 15 of the 15 of 0.2 eV or more. It missed 34 binding energies by 0.20 eV on average, or 0.05% (RPBE by 0.26 eV and PBEsol by 0.27 eV), and by 0.7 at most. In a change of those from one species or surface to another it missed by 0.29 eV, or 23% of the changes' mean size. That met our own marks. It had no case like this one, with such a species on this sort of substrate, so these values' errors may be larger. The scale of Ti is set in a metallic crystal, and carries over to other materials less well. On such scales r²SCAN's binding energies of gases were off from measurements by -0.1 to +0.1 eV for Sn, -1.2 to -0.3 eV for Ti, -1.1 to -0.3 eV for Cr, +0.3 to +0.4 eV for Fe and +0.2 to +0.9 eV for Co (at most 0.3%), and no other element was tested. A distance between such a line and another element's has that error too, and shifts between like compounds should be surer. On the molecules by which we chose the PAW files, r²SCAN's shifts differed on average from those of all-electron PySCF, whose whole core relaxes, by 0.29 eV for S (6%; 6 molecules; 0.05 eV in the final-state part alone), 0.03 eV for O (2%; 8 molecules; 0.05 eV in the final-state part alone), 0.05 eV for C (1%; 10 molecules; 0.03 eV in the final-state part alone), 0.04 eV for N (1%; 8 molecules; 0.02 eV in the final-state part alone) and 0.09 eV for Ti (3%; 3 molecules; 0.10 eV in the final-state part alone). In tests on Al, Cu or Ru, a line moved by 0.02 eV on average and 0.07 at most with the holes twice as far apart, at the same coverage (6 holes, in PBEsol); by 0.01 eV on average and 0.02 at most with a finer k-mesh (6 holes, in PBEsol); by 0.04 eV on average and 0.14 at most with a cutoff of 600 eV and exact projectors (6 holes, in r²SCAN). At the top of a tall species the holes' distance moved one by 0.11 eV. No thicker slab of a metal was tested. No shift of a surface species from a free molecule was checked against measurements, and such a one also has the error of the face's vacuum level. The lines are for this coverage, and include the field of the species in the other cells. In three PBEsol tests outside metals, a quarter of the coverage moved a line by 0.14 to 0.37 eV, or 14 to 27% of the species' change to the vacuum level. A line also depends on its structure: bonds 0.02 Å shorter moved one molecule's Hf 4f by 0.22 eV.", "substrate": {"about": "Its own lines are of a hole in a supercell of 128 atoms of the bulk crystal, at the slab's calculated lattice. The scales' crystals have lattices of their own, so even a pure metal's line can differ a little from the one that sets its scale.", "binding_energy_eV": {"Ti 2p3/2": {"r²SCAN": 454.73, "RPBE": 454.75, "PBEsol": 454.76}, "N 1s": {"r²SCAN": 397.22, "RPBE": 397.22, "PBEsol": 397.43}}, "clean_face's_work_function_eV": {"r²SCAN": 3.48, "RPBE": 3.35, "PBEsol": 3.56}, "work_function_with_the_species_in_r²SCAN_eV": 3.97}, "lines": [{"line": "S 2p3/2", "atom": "S1", "which_is": "S in CH3O3S (which has no bond to the surface), bonded to 3 O and C", "atoms_like_it_with_itself": 1, "bond_lengths_ang": {"O": [1.46, 1.46, 1.5], "C": [1.76]}, "hydrogen_bonds": ["accepted from O, 2.22 Å from the H"], "height_over_the_clean_face's_outermost_heavy_atom_ang": 2.8, "doubt": "With a hole in every cell the work function is under 2 eV, so the species probably draws too many electrons. In one such test, putting the holes twice as far apart cut those by 30%, and the line by 0.11 eV.", "binding_energy_eV": {"r²SCAN": 168.54, "RPBE": 168.3, "PBEsol": 168.17}, "shifts": [{"from": "free MeSO3H's S bonded to 3 O and C", "eV": {"r²SCAN": -2.85, "RPBE": -2.88, "PBEsol": -2.82}, "initial-state_part_in_r²SCAN_eV": -1.3, "final-state_part_in_r²SCAN_eV": -1.55}], "in_r²SCAN": {"bader_charge_without_and_with_the_hole_e": [3.22, 2.37], "species'_gain_of_bader_electrons_with_the_hole": 0.25, "correction_for_the_hole's_images_already_included_eV": -0.37}}, {"line": "O 1s", "atom": "O2", "which_is": "O in CH3O3S (which has no bond to the surface), bonded to S", "atoms_like_it_with_itself": 3, "bond_lengths_ang": {"S": [1.46]}, "hydrogen_bonds": ["accepted from O, 1.76 Å from the H"], "height_over_the_clean_face's_outermost_heavy_atom_ang": 2.4, "doubt": "With a hole in every cell the work function is under 2 eV, so the species probably draws too many electrons. In one such test, putting the holes twice as far apart cut those by 30%, and the line by 0.11 eV.", "binding_energy_eV": {"r²SCAN": 531.99, "RPBE": 531.99, "PBEsol": 532.05}, "shifts": [{"from": "free MeSO3H's O bonded to S", "eV": {"r²SCAN": -2.97, "RPBE": -2.99, "PBEsol": -2.91}, "initial-state_part_in_r²SCAN_eV": -1.26, "final-state_part_in_r²SCAN_eV": -1.71}], "in_r²SCAN": {"bader_charge_without_and_with_the_hole_e": [-1.35, -0.75], "species'_gain_of_bader_electrons_with_the_hole": 0.18, "range_of_the_like_atoms'_initial-state_shifts_from_this_one_eV": [-0.01, 0.31], "correction_for_the_hole's_images_already_included_eV": -0.4}}, {"line": "C 1s", "atom": "C3", "which_is": "C in CH3O3S (which has no bond to the surface), bonded to 3 H and S", "atoms_like_it_with_itself": 1, "bond_lengths_ang": {"H": [1.09, 1.09, 1.09], "S": [1.76]}, "height_over_the_clean_face's_outermost_heavy_atom_ang": 4.5, "doubt": "With a hole in every cell the work function is under 2 eV, so the species probably draws too many electrons. In one such test, putting the holes twice as far apart cut those by 30%, and the line by 0.11 eV. The hole draws much of an electron from the slab, although its species has no bond to the surface. That state may be weak in a spectrum, whose main line would then lie higher.", "binding_energy_eV": {"r²SCAN": 286.59, "RPBE": 286.35, "PBEsol": 286.42}, "shifts": [{"from": "free MeSO3H's C bonded to 3 H and S", "eV": {"r²SCAN": -2.06, "RPBE": -2.31, "PBEsol": -2.12}, "initial-state_part_in_r²SCAN_eV": -1.24, "final-state_part_in_r²SCAN_eV": -0.82}], "in_r²SCAN": {"bader_charge_without_and_with_the_hole_e": [-0.21, -1.27], "species'_gain_of_bader_electrons_with_the_hole": 0.51, "correction_for_the_hole's_images_already_included_eV": -0.18}}, {"line": "O 1s", "atom": "O4", "which_is": "surface O bonded to H and 3 Ti", "atoms_like_it_with_itself": 1, "bond_lengths_ang": {"H": [1.08], "Ti": [2.04, 2.06, 2.07]}, "hydrogen_bonds": ["donated to S, 2.22 Å from the H", "donated to O, 1.35 Å from the H"], "height_over_the_clean_face's_outermost_heavy_atom_ang": -0.1, "binding_energy_eV": {"r²SCAN": 531.43, "RPBE": 531.26, "PBEsol": 531.44}, "in_r²SCAN": {"bader_charge_without_and_with_the_hole_e": [-1.34, -0.84], "correction_for_the_hole's_images_already_included_eV": -0.02}}], "agreement_of_the_functionals": {"shifts_whose_sign_they_agree_on": 3, "shifts_whose_sign_they_disagree_on": 0, "their_mean_span": "0.13 eV, or 5% of the shifts' mean size"}, "clean_face's_top_atoms'_binding_energies_in_r²SCAN_eV": ["O bonded to H and 3 Ti, 0.0 Å deep: 532.67", "O bonded to 3 Ti, 0.1 Å deep: 530.14"], "structure": {"about": "In Å, with z along the outward normal. The atoms with lines are numbered, and the rest of the species and the slab's nearest atoms follow.", "cell_ang": [[10.347, 0.0, 0.0], [-5.174, 8.961, 0.0], [0.0, 0.0, 25.0]], "atoms": ["S1 0.00 0.00 0.00", "O2 0.03 1.40 -0.40", "C3 0.07 -0.03 1.76", "O4 1.01 -0.62 -2.85", "O -1.20 -0.73 -0.40", "O 1.24 -0.72 -0.44", "H 0.08 -1.07 2.08", "H -0.81 0.48 2.14", "H 0.97 0.48 2.08", "H 1.14 -0.68 -1.78", "H 0.77 2.13 -1.82", "H -1.51 -1.79 -1.82", "Ti 1.81 -2.13 -3.96", "Ti 1.91 0.88 -3.94", "Ti -0.74 -0.55 -3.95", "O 0.96 2.35 -2.77", "O -1.59 -2.06 -2.76", "N 2.72 -0.61 -5.10", "N 0.12 -2.10 -5.10", "N 0.13 0.90 -5.10", "O 3.57 -2.09 -2.78", "O 0.99 -3.58 -2.90", "O 3.57 0.88 -2.90", "H 3.53 -2.09 -1.81", "O -1.60 0.89 -2.93", "Ti 0.99 -0.60 -6.33"]}, "run_times": ["the ground state of a slab in VASP, in PBEsol and then RPBE and then r²SCAN (121 atoms): 3,082 s on 16 vCPUs (AMD EPYC).", "a core hole of a slab in VASP, in PBEsol and then RPBE and then r²SCAN, 4 runs (121 atoms): 2,959 to 4,991 s each on 16 vCPUs (AMD EPYC, Intel Xeon)."]}